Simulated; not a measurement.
{"formula": "Sr2Cu2ZnO2S2", "space_group": "I4/mmm", "property": "dielectric response", "method": {"name": "r²SCAN perturbation theory, at 0 K", "program": "dft"}, "notes": ["In our tests on crystals that have gaps under 1.5 eV and no Pb or Bi, the electronic permittivity was up to 40% off.", "Our six compounds of Cu had electronic permittivities 15 to 38% too high.", "The indices and the reflectance, at normal incidence, hold well below the gap and above the vibrations, and the polarisability is by Clausius and Mossotti's relation. A single permittivity is a mean over directions, and the single index and the reflectance follow from the mean electronic permittivity. The principal indices are listed lowest first, and the birefringence is their spread.", "Tensors have x along a and y in the plane of a and b, and a Born tensor is that of the atom at its site's listed position, with a row for each direction of the field.", "The listed frequencies are harmonic, at Γ and transverse, with each degenerate set given once. Stability away from Γ wasn't calculated.", "The remaining notes are on the crystal's structure and ground state.", "r²SCAN puts Cu's and Ag's filled d levels too high, so such a compound's gap is typically 0.6 to 1.1 eV too narrow, and can close."], "caution": "Some of these results are doubtful; see the notes after them.", "values": {"static_permittivity": 18.7, "electronic_permittivity": 5.92, "ionic_permittivity": 12.8, "refractive_index": 2.43, "principal_refractive_indices": [2.379, 2.461, 2.461], "birefringence": 0.082, "reflectance_below_the_gap": 0.174, "electronic_polarisability_Å3_per_formula_unit": 21.0, "static_permittivity_tensor": [[15.2, 0, 0], [0, 15.2, 0], [0, 0, 25.8]], "electronic_permittivity_tensor": [[6.06, 0, 0], [0, 6.06, 0], [0, 0, 5.66]], "born_charges_e": [{"site": "Sr", "mean": 2.71, "tensor": [[2.54, 0, 0], [0, 2.54, 0], [0, 0, 3.06]]}, {"site": "Cu", "mean": 0.81, "tensor": [[1.01, 0, 0], [0, 1.01, 0], [0, 0, 0.41]]}, {"site": "Zn", "mean": 2.35, "tensor": [[2.44, 0, 0], [0, 2.44, 0], [0, 0, 2.19]]}, {"site": "O", "mean": -2.59, "tensor": [[-2.36, 0, 0], [0, -2.77, 0], [0, 0, -2.63]]}, {"site": "S", "mean": -2.11, "tensor": [[-2.2, 0, 0], [0, -2.2, 0], [0, 0, -1.94]]}], "infrared_active_frequencies_cm-1": [67, 76, 130, 149, 158, 171, 301, 352, 548], "permittivity_that_each_adds": [0.09, 3.26, 0.11, 2.7, 2.93, 1.09, 1.78, 0.66, 0.19], "other_optical_frequencies_cm-1": [60, 94, 108, 173, 196, 229, 277], "highest_polar_longitudinal_frequency_cm-1": 566}, "structure": {"cell": {"a": 3.99, "c": 17.769}, "sites": [["Sr", "4e", 0, 0, 0.4081], ["Cu", "4d", 0, 0.5, 0.25], ["Zn", "2a", 0, 0, 0], ["O", "4c", 0, 0.5, 0], ["S", "4e", 0, 0, 0.1737]], "relaxed_in": "r²SCAN", "starting_structure": "a calculated one from the Materials Project"}, "ground_state": {"method": "r²SCAN", "program": "dft", "energy_above_hull_meV_per_atom": 76, "magnetic_order": "none"}, "notes_on_the_results": {"notes": ["The k-mesh may be coarse for the vibrations. It wasn't refined further, since a small error in their forces would change the static permittivity by under 4%.", "Of the 12.8 that the ions add to the mean permittivity, 3.26 comes from the vibration at 76 cm⁻¹ (kinetic energy 64% Zn, 18% S and 17% Cu), 2.93 from that at 158 cm⁻¹ (84% S) and 2.70 from that at 149 cm⁻¹ (56% S and 22% Sr). The polar vibrations' mean frequency, weighted by what each adds and taken over inverse squares, is 121 cm⁻¹.", "The lowest optical vibration's kinetic energy is 86% Cu and 13% S, and the highest one's 93% O.", "The structure's symmetry forbids piezoelectricity."], "on_the_method": {"known_error": "In our tests against measurements, in r²SCAN, electronic permittivities over 5, in transition metals' compounds, were typically 16% too high (12 crystals), and static ones under 20 in those compounds were 13% off (10, mostly measured at room temperature)."}}, "run_times": {"this_property": ["r²SCAN DFPT Γ-point phonons, permittivity and Born charges with their ground state (9 atoms, 100 k-points, further k-points of its own for the field's response): 16 s on 16 vCPUs (AMD EPYC)."]}}